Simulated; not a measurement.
{"formula": "V", "space_group": "Im-3m", "property": "relaxed structure and ground state", "method": {"name": "PBEsol", "program": "dft", "in_general": "The crystal is relaxed with density functional theory in a plane-wave PAW code, using PBEsol, a GGA functional, with spin. DFT starts from a learned potential's guess (PET-MAD or PET-OMat) where that lies near the starting structure, and from the starting structure too where the guess goes far. A few collinear magnetic orders are tried wherever a moment survives, and the relaxation keeps the starting symmetry unless such an order lowers it. All this is at 0 K, for perfectly ordered crystals, without zero-point energy, spin–orbit coupling, a Hubbard U or long-range dispersion forces."}, "structure": {"cell": {"a": 2.959}, "sites": [["V", "2a", 0, 0, 0]], "relaxed_in": "PBEsol", "starting_structure": "a measured one from the Crystallography Open Database", "before_relaxation": {"space_group": "Im-3m", "cell": {"a": 3.026}, "sites": [["V", "2a", 0, 0, 0]]}}, "values": {"volume_Å3_per_atom": 12.95, "density_g_per_cm3": 6.53, "formation_energy_eV_per_atom": 0.0, "band_gap_eV": 0.0, "magnetic_order": "none"}, "measured": ["Measured at 300 K: a = 3.026 Å (Evans et al., Inorganic Chemistry, 2009; COD 4302557). The relaxed volume is 6.5% smaller."], "notes_on_the_results": {"notes": ["Relaxed V: space group Im-3m, 1 atom in the primitive cell, 12.95 Å³ per atom, 6.53 g/cm³", "Neighbours: V has 14 V (8 at 2.56 and 6 at 2.96 Å).", "Formation energy: 0.000 eV per atom, from bcc V (space group Im-3m).", "Magnetism: no moments. No lower state came from starting with parallel or opposed spins. The first, coarse run had moments, which died in the relaxation.", "Band gap (PBEsol): none, so it is a metal. The density of states at the Fermi level, averaged over about 0.1 eV, is 1.71 per eV per atom."]}, "run_times": {"this_calculation": ["PBEsol single point, 5 runs: from 1 s (1 atom, 9×9×9 k-mesh, spin-polarised) to 5 s (2 atoms, 2,048 k-points, spin-polarised, light settings) on 4 vCPUs, summing to 11 s.", "PBEsol relaxation, 3 runs (1 atom): from 3 s (26×26×26 k-mesh, 3 steps) to 9 s (19×19×19 k-mesh, spin-polarised, 4 steps) on 4 vCPUs (AMD EPYC), summing to 17 s.", "PBEsol single point with band energies (1 atom, 15×15×15 k-mesh, bands at 467 k-points): 1 s on 4 vCPUs (AMD EPYC).", "Together these used 1.9 vCPU-minutes."]}}